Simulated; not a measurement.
{"formula": "Mn3Ge", "space_group": "Pm-3n", "property": "plasma frequency and Fermi velocity", "method": {"name": "r²SCAN", "program": "The DFT code and BoltzTraP2 26.3.1", "known_error": "In our tests on 28 metals, its plasma frequencies missed the measured ones by 13% in the median and were mostly too high, most of all in the magnets Fe and FeSn, at 1.7 and 2.6 times the measured."}, "notes": ["BoltzTraP2 interpolated the bands from 1150 irreducible k-points. The sums over the Fermi surface are at 300 K, without spin–orbit coupling, averaged over magnetic domains. The plasma frequency is Drude's, unscreened. All electrons are taken to have one mean free path λ, which isn't calculated. Correlations that make electrons heavier are left out.", "These are the figures of the magnetic order that is given, and can change much with that order.", "The remaining notes are on the crystal's structure and ground state.", "A non-collinear magnetic order, of which none was calculated, may be lower.", "r²SCAN can give a metal moments that are too large, or that the real one lacks, and can choose the wrong order.", "r²SCAN's large moments on Mn made several metals' volumes over 5% too large in our tests."], "caution": "The crystal's structure or ground state is in some doubt; see the notes after the results.", "values": {"plasma_frequency_eV": 1.9, "rms_fermi_velocity_1e5_m_per_s": 1.87, "resistivity_times_mean_free_path_1e-16_ohm_m2": 27.0}, "structure": {"cell": {"a": 4.821}, "sites": [["Mn", "6c", 0.25, 0, 0.5], ["Ge", "2a", 0, 0, 0]], "relaxed_in": "r²SCAN", "starting_structure": "a calculated one from the Alexandria database"}, "ground_state": {"method": "r²SCAN", "program": "dft", "energy_above_hull_meV_per_atom": 74, "magnetic_order": "antiferromagnetic", "kind_of_order_is_decided_in_this_method": false}, "notes_on_the_results": {"notes": ["On their own k-mesh, these sums have 0.55 states per eV and atom at the Fermi level.", "The remaining notes are on the crystal's structure and ground state.", "Another structure of this formula, one from our own calculations in space group I4/mmm, lies 68 meV per atom below the crystal.", "Another structure of this formula, one from the Materials Project in space group Pm-3m, lies 53 meV per atom below the crystal.", "The magnetic order is undecided, since the lowest states are too close to rank with confidence.", "In its magnetic order, a distortion strains the crystal by up to 1.8% and shifts atoms by up to 0.05 Å, which is averaged out in the structure that is given."]}, "run_times": {"this_property": ["r²SCAN single point with band energies, 10 runs (16 atoms, 432 k-points, spin-polarised): from 26 s (bands at 60 k-points) to 84 s (bands at 320 k-points) on 16 vCPUs (AMD EPYC), summing to 9.8 min.", "BoltzTraP2, band interpolation and Boltzmann transport, 4 runs (16 atoms, 16 bands): from 7 s (464 irreducible k-points) to 14 s (1,150 irreducible k-points) on 4 vCPUs (AMD EPYC), summing to 39 s.", "Together these used 2.7 vCPU-hours."]}}